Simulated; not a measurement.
{"material": "A free film of monoclinic (P2₁/c) Hf0.5Zr0.5O2 with (111) faces, 3 layers of cations thick, at its crystal's own lattice, bare", "series": ["A free film of monoclinic (P2₁/c) Hf0.5Zr0.5O2 with (111) faces, at its crystal's own lattice, bare. What changes is the thickness.", "A free film of a compound in the phase monoclinic (P2₁/c) with (111) faces, 3 layers of cations thick, at its crystal's own lattice, bare. What changes is the compound.", "A free film of Hf0.5Zr0.5O2 with faces that come from the fluorite cube's {111}, 3 layers of cations thick, at its crystal's own lattice, bare. What changes is the phase and its face.", "A free film of monoclinic (P2₁/c) Hf0.5Zr0.5O2 with (111) faces, 3 layers of cations thick, bare. What changes is the strain.", "A free film of monoclinic (P2₁/c) Hf0.5Zr0.5O2 with (111) faces, 3 layers of cations thick, at its crystal's own lattice, with both faces ended alike. What changes is the ending."], "method": "Plane-wave PAW DFT in VASP 6.6.1, with static nuclei and a 600 eV cutoff, on a neutral periodic film of Zr6Hf6O24 with 14 Å of vacuum and a dipole correction. It was cut from the crystal's r²SCAN+rVV10 structure (indexed on a cell of 5.107, 5.209 and 5.268 Å at 90.0°, 99.2° and 90.0°), with a face of 7.295 × 7.409 Å at 115.0°. Hf and Zr fill alternate planes, which cross the film. Energies are on a 1×2 k-mesh that is shifted off Γ. Levels are on a 2×2 one with Γ, which can miss a band's edge, and so are HSE06's energies, as differences from r²SCAN+rVV10's. One-shot HSE06 is HSE06's energy and levels on r²SCAN+rVV10's orbitals, without self-consistency. There is no vibrational energy, substrate or electrode. The learned potential PET-MAD, with an electrostatic term of ours, relaxed 554 arrangements of a face on 1 cut between the layers of cations, with the inside held, and then 10 whole films. It also relaxed 3 starts made from the forms that like films take at another thickness or strain, in a smaller cell or in a like compound, or from its own with Hf and Zr exchanged. With steps from PET-MAD, r²SCAN+rVV10 relaxed 1 structure. No larger cell was searched, and no other phase unless this film or a like one fell into it. Every atom was free, with no symmetry. The other functionals' values are single points on that structure and on its crystal's. By our own marks, a film keeps its phase if at most a twentieth of its middle layers' bonds break, as few are new, and as vectors they lie within 0.42 Å of the crystal's on average. A bond that moves by over 1.2 Å counts as broken.", "known_errors": ["r²SCAN+rVV10's bare surface energies, as means over Wulff shapes, against 17 measured on oxides, nearly all by calorimetry on powders: 28% off on average (our mark is 25%), and 7 are too large in size; the changes between them are 79% off (mark 50%), and 37 of 49 go the right way. This missed our marks. The measurements disagree too: monoclinic ZrO2 has 3.45 J/m² by its heat of solution (Radha et al., 2009), and 1.93 by that of adsorbing water (Drazin and Castro, 2015).", "r²SCAN+rVV10's shifts of the outer atoms, against 18 from diffraction on TiO2, Al2O3, MgO and ZnO: 64% off on average (our mark is 40%), and 12 are too large in size; 16 of 18 have the right sign. This missed our marks.", "The crystals' ionisation energies in HSE06, one-shot or self-consistent, against 9 from photoemission on oxides and GaN: 7% off on average (our mark is 10%), and 3 are too large in size; the changes between them are 71% off (mark 50%), and 24 of 27 go the right way. This missed our marks.", "A search with twice the effort, from another seed, found a lower form, by over 0.02 J/m², in 0 of 40 bare films that keep their phase. The largest gain was 0.00 J/m², or 0% of their mean surface energy.", "The records give the forms so found, but a film with no such start may have missed as much.", "In PBEsol, Quantum ESPRESSO's energies for each area differ from VASP's by 1.1% on average, in 82 of our bare films.", "On average over the 306 of our bare Hf0.5Zr0.5O2 films that had both, one-shot HSE06 differs from self-consistent HSE06 by 0.2% in the energy for each area, +0.05 eV (+0.6%) in the ionisation energy and +0.13 eV (+2.4%) in the gap."], "thickness_at_the_crystal's_density_nm": 0.85, "r²SCAN+rVV10_phase": "Of the 56 bonds that its middle has as cut, it has broken 0, and it has made 0 new. As vectors they lie 0.18 Å from the crystal's. The coordination there is 6.7. So it keeps its phase.", "energies": {"about": "The film's energy over that of its crystal, for the area of its two faces, so it's their mean.", "surface_energy_J_per_m2": {"r²SCAN+rVV10": 1.619, "r²SCAN": 1.393, "PBEsol": 1.323, "LDA": 1.562, "one-shot HSE06": 1.278, "HSE06": 1.276, "spread_as_percent_of_the_main_value": 21}, "the_compound's_usual_phase": "monoclinic (P2₁/c)", "the_film's_energy_over_that_phase's_crystal_meV_per_cation": {"r²SCAN+rVV10": 825.1, "r²SCAN": 709.6, "PBEsol": 674.1, "LDA": 796.0, "one-shot HSE06": 651.5, "HSE06": 650.3}}, "r²SCAN+rVV10_stress": {"about": "The film's stress beyond its crystal's, as the mean of its two faces. It's positive where a face would shrink, and x is along the cell's first axis.", "surface_stress_N_per_m": {"xx": 4.63, "yy": 2.07, "xy": -1.31}}, "levels_eV": {"the_top's_vacuum_over_the_bottom's": {"r²SCAN+rVV10": 0.01, "r²SCAN": 0.01, "PBEsol": 0.01, "LDA": 0.0, "HSE06": 0.0}, "about_the_edges": "Against the vacuum beside each face. The film's own edges are its last filled and first empty levels, wherever in the film they lie. The crystal's edges are those of the bulk, placed by the mean potential at the middle layers' cations, so they leave out surface states and confinement.", "the_film's_own_edges": {"r²SCAN+rVV10": {"top": {"ionisation_energy": 7.08, "electron_affinity": 2.78}, "bottom": {"ionisation_energy": 7.07, "electron_affinity": 2.77}, "gap": 4.3}, "one-shot HSE06": {"top": {"ionisation_energy": 7.83, "electron_affinity": 2.31}, "bottom": {"ionisation_energy": 7.82, "electron_affinity": 2.31}, "gap": 5.51}, "HSE06": {"top": {"ionisation_energy": 7.77, "electron_affinity": 2.36}, "bottom": {"ionisation_energy": 7.77, "electron_affinity": 2.37}, "gap": 5.41}}, "the_crystal's_edges": {"r²SCAN+rVV10": {"top": {"ionisation_energy": 7.29, "electron_affinity": 3.02}, "bottom": {"ionisation_energy": 7.29, "electron_affinity": 3.02}, "gap": 4.27}, "one-shot HSE06": {"top": {"ionisation_energy": 8.02, "electron_affinity": 2.58}, "bottom": {"ionisation_energy": 8.02, "electron_affinity": 2.57}, "gap": 5.45}, "HSE06": {"top": {"ionisation_energy": 7.98, "electron_affinity": 2.63}, "bottom": {"ionisation_energy": 7.98, "electron_affinity": 2.63}, "gap": 5.35}}}, "r²SCAN+rVV10_structure": {"about": "Coordinations are Hoppe's effective ones, with their weighted bond lengths. An anion's charge is Bader's, with its hydrogens'. A face's anions are those down to 1.2 Å under its outer layer of cations.", "space_group_within_0.05_A": "P1", "its_cut_leaves_two_like_faces": true, "the_crystal": {"coordination": 6.7, "bond_A": 2.134, "bader_charge_e": 2.66, "anions": ["4 O on 3 cations at 2.09 Å, -1.31 e", "4 O on 4 cations at 2.20 Å, -1.36 e"]}, "layers_of_cations_from_the_top": {"coordination": [5.5, 6.7, 5.5], "bond_A": [2.107, 2.128, 2.104], "bader_charge_e": [2.63, 2.66, 2.62]}, "spacings_between_them_A": [2.816, 2.817], "their_changes_from_the_crystal's_percent": [-0.3, -0.3], "each_face's_anions_and_any_foreign_ones_inside": {"top": ["2 O on 2 cations at 2.00 Å, -1.26 e", "4 O on 3 cations at 2.15 Å, -1.33 e", "2 O on 4 cations at 2.21 Å, -1.35 e"], "bottom": ["2 O on 2 cations at 2.00 Å, -1.26 e", "4 O on 3 cations at 2.15 Å, -1.33 e", "2 O on 4 cations at 2.21 Å, -1.34 e"]}, "cell_A": [[7.295, 0.0, 0.0], [-3.13, 6.715, 0.0], [0.0, 0.0, 21.8]], "fractional_positions": {"O": "0.0644 0.5616 0.6794; 0.7029 0.6593 0.6686; 0.2546 0.2817 0.6637; 0.6837 0.1658 0.6564; 0.9069 0.9897 0.6074; 0.3110 0.8645 0.6056; 0.8454 0.4791 0.5823; 0.4772 0.5788 0.5778; 0.4440 0.2327 0.5510; 0.0746 0.3224 0.5429; 0.6209 0.9508 0.5331; 0.0299 0.8162 0.5250; 0.2570 0.6536 0.4765; 0.6666 0.5139 0.4669; 0.2111 0.1407 0.4590; 0.8500 0.2332 0.4494; 0.8122 0.8850 0.4235; 0.4417 0.9855 0.4196; 0.3789 0.4806 0.3940; 0.9794 0.6055 0.3938; 0.6053 0.3077 0.3449; 0.0319 0.1817 0.3354; 0.5833 0.8019 0.3330; 0.2331 0.9054 0.3206", "Hf": "0.9972 0.3071 0.6357; 0.5333 0.3691 0.6335; 0.3473 0.9626 0.5120; 0.9125 0.0285 0.5045; 0.6969 0.6104 0.3784; 0.2919 0.7217 0.3766", "Zr": "0.9982 0.7440 0.6264; 0.5900 0.8556 0.6232; 0.3743 0.4366 0.4964; 0.9389 0.5031 0.4892; 0.7554 0.0963 0.3663; 0.2903 0.1555 0.3640"}}, "run_times": ["a crystal's r²SCAN+rVV10 relaxation in VASP, with steps from PET-MAD, 5 runs (12 to 24 atoms): 246 to 776 s each on 16 vCPUs (AMD EPYC, Intel Xeon).", "a search of the faces with the learned potential PET-MAD, 2 runs (36 atoms): 190 to 426 s each on 16 vCPUs (AMD EPYC).", "a film's r²SCAN+rVV10 relaxation in VASP, with steps from PET-MAD (36 atoms): 540 s on 16 vCPUs (AMD EPYC).", "relaxations with the learned potential PET-MAD (36 atoms): 38 s on 8 vCPUs (AMD EPYC).", "a film's single points in VASP, in r²SCAN+rVV10, r²SCAN, PBEsol and the LDA, with Bader's charges by critic2 (36 atoms): 522 s on 16 vCPUs (AMD EPYC).", "a film's one-shot HSE06 single point in VASP, after one in r²SCAN+rVV10 (36 atoms): 344 s on 16 vCPUs (AMD EPYC).", "a film's HSE06 single point in VASP, after one in r²SCAN+rVV10 (36 atoms): 2,806 s on 32 vCPUs (AMD EPYC).", "a crystal's single points in VASP, in r²SCAN+rVV10, r²SCAN, PBEsol and the LDA, with Bader's charges by critic2 (12 atoms): 268 s on 8 vCPUs (AMD EPYC).", "a crystal's one-shot HSE06 single point in VASP, after one in r²SCAN+rVV10, 2 runs (12 atoms): 210 to 264 s each on 8 vCPUs (AMD EPYC).", "a crystal's HSE06 single point in VASP, after one in r²SCAN+rVV10, 2 runs (12 atoms): 929 to 1,086 s each on 32 vCPUs (AMD EPYC).", "a crystal's single points in VASP, in r²SCAN+rVV10, r²SCAN, PBEsol and the LDA, with Bader's charges by critic2 (12 atoms): 322 s on 16 vCPUs (AMD EPYC)."]}